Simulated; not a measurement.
{"formula": "Na2NiSnF8", "space_group": "Cmmm", "property": "magnetic ground state among collinear orders", "method": {"name": "r²SCAN+U (U = 2.4 eV on Ni)", "program": "dft", "known_error": "On oxides and halides with a U in our tests, it told rightly whether a magnet has a net moment or is an antiferromagnet in 158 of 184, missed measured ordered moments by 0.3 μB on average, and gave an order to 10 of 11 that really have none. Its competing phases and elements may have used any of our builds. Put on one zero, their energies agreed within 0.13 meV per atom in nine of ten, but about one magnetic run in fifty ended in another state."}, "notes": ["The moments are spins alone, and a site's is that within a sphere whose radius is about 0.4 of its atom's shortest bond.", "The values with spin–orbit coupling rest on a further run, with no atom moved and the spins started along c. All the others leave it out.", "In our tests on five chlorides and bromides, the gap in r²SCAN with a U was up to 1.5 eV too narrow. We have tested no fluoride, whose gap may be several eV too narrow."], "caution": "Some of these results are doubtful; see the notes after them.", "structure": {"cell": {"a": 6.903, "b": 7.251, "c": 6.454}, "sites": [["Na", "4k", 0, 0, 0.2358], ["Ni", "2b", 0.5, 0, 0], ["Sn", "2c", 0.5, 0, 0.5], ["F", "4g", 0.2269, 0, 0], ["F", "4h", 0.2165, 0, 0.5], ["F", "8n", 0, 0.3203, 0.2665]], "relaxed_in": "r²SCAN+U (U = 2.4 eV on Ni)", "starting_structure": "a calculated one from the Alexandria database"}, "values": {"magnetic_order": "antiferromagnetic", "kind_of_order_is_decided_in_this_method": false, "net_moment_μB_per_formula_unit": 0.0, "site_moments_μB": {"Ni": [1.71, -1.71]}, "with_spin_orbit": {"sizes_of_spin_moments_μB": {"Ni": 1.71}}, "without_it_on_the_same_k_points": {"sizes_of_spin_moments_μB": {"Ni": 1.72}}, "list_of_orders": [{"order": "the ground state's order (spins opposed in half of the Ni–Ni pairs at 5.01 Å and all at 6.45 Å)", "energy_meV_per_magnetic_atom": -0.4}, {"order": "spins opposed in all of the Ni–Ni pairs at 5.01 Å and all at 6.45 Å", "energy_meV_per_magnetic_atom": -0.3}, {"order": "spins opposed in none of the Ni–Ni pairs at 5.01 Å and all at 6.45 Å", "energy_meV_per_magnetic_atom": -0.3}, {"order": "spins opposed in half of the Ni–Ni pairs at 5.01 Å and none at 6.45 Å", "energy_meV_per_magnetic_atom": -0.1}, {"order": "parallel spins", "energy_meV_per_magnetic_atom": 0}]}, "ground_state": {"method": "r²SCAN+U", "program": "dft", "energy_above_hull_meV_per_atom": 75}, "notes_on_the_results": {"notes": ["By their coarse meshes of k-points, the list's energies can be several meV off.", "The lowest orders that were compared lie within 1 meV per magnetic atom of each other, so in this method the crystal would order only below about 10 K, if at all, unless other pairs of spins couple more strongly.", "The magnetic order is undecided, since the lowest states are too close to rank with confidence. One of them has a net moment of 2.0 μB per formula unit, and the values are for another. Spins are opposed in half of the Ni–Ni pairs at 5.01 Å and in all at 6.45 Å. The spins form alternating (111) layers, 4.0 Å apart.", "This is the lowest state found from seven collinear starts. The list's distances and energies, per Ni, are from rougher runs with fewer k-points, on the structure relaxed from parallel spins. With the full k-points, and relaxed only where that promised a gain, this state lies 0.4 meV per Ni below parallel spins. Relaxing this order promised next to no gain, so its structure is the one to which the parallel start relaxed. The gap depends on the order: in r²SCAN+U and on the same k-points, another state, with a net moment of 2.0 μB per formula unit, has a gap that is 0.11 eV narrower. The list leaves out further states, from 0.0 up."]}}